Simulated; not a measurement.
{"formula": "LaP", "space_group": "Fm-3m", "property": "relaxed structure and ground state", "method": {"name": "LDA", "program": "dft", "in_general": "The crystal is relaxed with density functional theory in a plane-wave PAW code, using LDA, the local density approximation, with spin. DFT starts from a learned potential's guess (PET-MAD or PET-OMat) where that lies near the starting structure, and from the starting structure too where the guess goes far. A few collinear magnetic orders are tried wherever a moment survives, and the relaxation keeps the starting symmetry unless such an order lowers it. All this is at 0 K, for perfectly ordered crystals, without zero-point energy, spin–orbit coupling, a Hubbard U or long-range dispersion forces.", "caveats": ["Its PAW files were made for PBE, and in tests two programs' LDA formation energies typically differed by 0.01 eV per atom, and by 0.02 in oxides."]}, "structure": {"cell": {"a": 5.939}, "sites": [["La", "4a", 0, 0, 0], ["P", "4b", 0.5, 0.5, 0.5]], "relaxed_in": "LDA", "starting_structure": "a measured one from the Crystallography Open Database", "before_relaxation": {"space_group": "Fm-3m", "cell": {"a": 6.025}, "sites": [["La", "4a", 0, 0, 0], ["P", "4b", 0.5, 0.5, 0.5]]}}, "values": {"volume_Å3_per_atom": 26.18, "density_g_per_cm3": 5.39, "formation_energy_eV_per_atom": -1.552, "band_gap_eV": 0.0, "magnetic_order": "none"}, "measured": ["Measured at an unlisted temperature: a = 6.025 Å (Meng and Ren, Journal of Solid State Chemistry 95, 346, 1991; COD 1538844). The relaxed volume is 4.2% smaller."], "notes_on_the_results": {"notes": ["Relaxed LaP: space group Fm-3m, 2 atoms in the primitive cell, 26.18 Å³ per atom, 5.39 g/cm³", "Neighbours: La has 6 P at 2.97 Å [LaP₆ octahedron]. P has 6 La at 2.97 Å.", "Formation energy: −1.552 eV per atom, from double hcp La (space group P6_3/mmc) and black P (space group Cmce; measured enthalpies usually start from red P or else from white P, which lies higher).", "Magnetism: no moments. No lower state came from starting with parallel spins.", "Band gap (LDA): none, as the valence and conduction bands overlap, by at least 0.21 eV. The density of states at the Fermi level, averaged over about 0.1 eV, is 0.09 per eV per atom."]}, "run_times": {"this_calculation": ["LDA single point, 4 runs (2 atoms): from 1 s (1,024 k-points, light settings) to 2 s (1,024 k-points, spin-polarised, light settings) on 4 vCPUs (AMD EPYC), summing to 6 s.", "LDA relaxation, 2 runs (2 atoms, 4 steps): 3 s (12×12×12 k-mesh) and 5 s (16×16×16 k-mesh) on 4 vCPUs (AMD EPYC).", "LDA single point with band energies, 3 runs (2 atoms, 1,024 k-points): from 1 s (bands at 8 k-points) to 2 s (bands at 414 k-points) on 4 vCPUs (AMD EPYC), summing to 5 s.", "Together these used 76 vCPU-seconds."]}}